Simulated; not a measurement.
{"formula": "CuGaTe2", "space_group": "I-42d", "property": "the elastic constants, and the bulk, shear and Young's moduli", "method": {"name": "small strains, starting from the crystal as relaxed in PBE", "program": "our DFT code", "run_in": "PBE", "as_run": ["Our DFT code strained the relaxed crystal, in PBE."], "in_general": "The cell is strained slightly along each independent direction, its atoms are relaxed, and the elastic constants are read from the stresses, in the ground state's own method and magnetic order. The moduli are Hill's means for a dense polycrystal at 0 K. They say how a perfect crystal gives at first, and nothing of when it yields or breaks. Our DFT code, VASP or ABINIT gives the forces and stresses, and our own scripts fit the constants to them. Outside our DFT code they also relax the atoms, and they correct VASP's stress for its cutoff."}, "notes": ["Our DFT code strained the relaxed crystal, in PBE."], "structure": {"cell": {"a": 6.094, "c": 12.169}, "sites": [["Cu", "4a", 0, 0, 0], ["Ga", "4b", 0, 0, 0.5], ["Te", "8d", 0.2369, 0.25, 0.125]], "relaxed_in": "PBE", "starting_structure": "a calculated one from the Materials Project"}, "values": {"bulk_modulus_in_GPa": 48, "shear_modulus_in_GPa": 25, "Young's_modulus_in_GPa": 63}, "notes_on_the_results": {"notes": ["Elastic constants in GPa (atoms relaxed under strains of about 1%, x along a and y in the plane of a and b): C₁₁ = 69.2, C₁₂ = 37.2, C₁₃ = 36.7, C₃₃ = 68.8, C₄₄ = 32.8, C₆₆ = 33.4.", "A polycrystal, by Hill's mean: bulk modulus 47.6 GPa, shear modulus 24.7 GPa, Young's modulus 63.2 GPa, Poisson's ratio 0.28."]}, "run_times": {"this_calculation": ["Our DFT code, PBE relaxation in a fixed cell for the elastic constants, 4 runs (8 atoms, 11×11×11 k-mesh, 5 steps): 57 s to 3.1 min each on 16 vCPUs, summing to 6.7 min."]}}